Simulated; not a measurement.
{"formula": "Pb5Ti5O14", "space_group": "P1", "property": "refractive index and optical absorption", "method": {"name": "r²SCAN+U by independent particles, moved to HSE06's gap, without excitons, local fields, phonons or spin–orbit coupling", "program": "dft", "known_error": "In our tests on 54 crystals with direct gaps over 1.2 eV, it missed the refractive index measured below the gap by 3% on average, while Abbe numbers were about a quarter too high, and absorption near the edge was often only half the measured."}, "notes": ["If p, d or f levels of Pb form a band edge, spin–orbit coupling mixes them, which can brighten a weak or forbidden transition, though not one that parity forbids, and can shrink the spread between polarisations.", "The onsets share the error of HSE06's gap. In our tests on 150 semiconductors to which it gave 1 to 4 eV, HSE06 missed the measured gap by 0.3 eV on average, and was up to about 1 eV too narrow in ionic ones.", "Coordinates of k are in the reciprocal axes of the conventional cell.", "The remaining notes are on the crystal's structure and ground state.", "In our tests on oxides, the gap in r²SCAN with a U missed measured ones by 0.5 eV on average, and was about as often too wide as too narrow."], "structure": {"cell": {"a": 5.984, "b": 7.084, "c": 8.531, "alpha": 77.28, "beta": 72.55, "gamma": 82.97}, "sites": [["Pb", "1a", 0, 0, 0], ["Pb", "1a", 0.1809, 0.8261, 0.6362], ["Pb", "1a", 0.4118, 0.6263, 0.2192], ["Pb", "1a", 0.6119, 0.4287, 0.8151], ["Pb", "1a", 0.8041, 0.2217, 0.4086], ["Ti", "1a", 0.0508, 0.523, 0.0136], ["Ti", "1a", 0.227, 0.3495, 0.6018], ["Ti", "1a", 0.4349, 0.1352, 0.2091], ["Ti", "1a", 0.617, 0.9587, 0.7981], ["Ti", "1a", 0.8342, 0.7418, 0.4049], ["O", "1a", -0.0099, 0.2012, 0.6758], ["O", "1a", -0.0027, 0.682, 0.1818], ["O", "1a", 0.0919, 0.5851, 0.4852], ["O", "1a", 0.1906, 0.4904, 0.7849], ["O", "1a", 0.2019, 0.9861, 0.2852], ["O", "1a", 0.3009, 0.3759, 0.0864], ["O", "1a", 0.3985, 0.2872, 0.383], ["O", "1a", 0.42, 0.7749, 0.8882], ["O", "1a", 0.4811, 0.1855, 0.6855], ["O", "1a", 0.6007, 0.0796, 0.9834], ["O", "1a", 0.6085, 0.5835, 0.4812], ["O", "1a", 0.6922, 0.9775, 0.2859], ["O", "1a", 0.7958, 0.8845, 0.5874], ["O", "1a", 0.7959, 0.3962, 0.0804]], "relaxed_in": "r²SCAN+U (U = 1.4 eV on Ti)", "starting_structure": "a calculated one from the Alexandria database"}, "values": {"refractive_index_at_long_wavelengths": 2.64, "electronic_permittivity": 6.97, "refractive_index_at_589_nm": 3.05, "refractive_index_at_589_nm_by_polarisation": {"at 34° from a": 2.95, "at 16° from c": 2.96, "at 35° from b": 3.28}, "birefringence_at_long_wavelengths": 0.107, "birefringence_at_589_nm": 0.338, "abbe_number": null, "onset_of_direct_absorption_at_1_per_μm_eV": 1.45, "onset_above_band_gap_eV": 0.09, "onset_of_direct_absorption_at_10_per_μm_eV": 1.96, "direct_absorption_at_589_nm_per_μm": 13, "efficiency_of_an_ideal_solar_cell_0.5_μm_thick_by_direct_absorption_percent": 29.5}, "ground_state": {"method": "r²SCAN+U", "program": "dft", "energy_above_hull_meV_per_atom": 108, "magnetic_order": "none"}, "notes_on_the_results": {"notes": ["Every transition is moved up by 0.44 eV, which makes the least direct gap 1.45 eV, as in HSE06. The band gap in HSE06 is 1.36 eV, and without phonons nothing is absorbed between the two. The calculated cell is nearly 5 copies of a smaller one, whose bands it folds together, so the least direct gap here may be an indirect gap of that smaller cell.", "The transition across r²SCAN+U's least direct gap, at the zone-boundary point k = (0, 0, 0.5) in this cell's folded zone, is weak: its Kane energy 2|p|²/m is 0.17 eV, as a mean over polarisations. The first transition at that point whose mean Kane energy is 1 eV or more lies 2.31 eV higher.", "Some polarisation reaches 1 per μm at 1.45 eV, and at 1.79 eV all of them do, a spread of 0.34 eV. The first polarisation lies at 51° from a and the last at 44° from b, 83° apart.", "Up to 8 eV, the mean ε₂, smoothed by 0.1 eV, has peaks of 4.9 at 2.3 eV and 8.3 at 6.1 eV.", "Light of 589 nm lies above the direct gap, so the index there is the real part of a complex one, which we haven't tested and which can change fast with the wavelength. The mean index doesn't rise from 656 nm to 486, where it is 2.95 and 2.20, so it has no Abbe number.", "Sunlight (AM1.5G) offers 34.4 mA/cm² above the band gap of 1.36 eV, of which a film 500 nm thick on a mirror, with no reflection at its front, absorbs 30.2 by direct transitions. With only the radiative loss of a perfect absorber with that gap, a film's efficiency would be 29.5%.", "Spin–orbit coupling, which is left out, widens the band gap by 0.06 eV, and may move the onsets by as much."]}, "run_times": {"this_property": ["HSE06 single point with band energies (24 atoms, 48 k-points, bands at 6 k-points): 49 s on 32 vCPUs (AMD EPYC).", "HSE06 single point (24 atoms, 48 k-points): 29 s on 32 vCPUs (AMD EPYC).", "r²SCAN+U single point with independent-particle optics (24 atoms, 144 k-points, 204 bands, k·p interpolation between the k-points): 2.1 min on 16 vCPUs (AMD EPYC).", "r²SCAN+U single point with independent-particle optics (24 atoms, 144 k-points, 1 k-point for the optics, 56 empty bands): 90 s on 16 vCPUs (AMD EPYC).", "Together these used 99 vCPU-minutes."]}}